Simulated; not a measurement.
{"formula": "Sr2(VO)3(SeO3)5", "space_group": "Pnma", "property": "a calculation that gave no result", "of": "relaxed structure and ground state", "method": {"name": "vdW-DF2", "program": "VASP 6.6.1", "in_general": "The crystal is relaxed with density functional theory in VASP, a plane-wave PAW code, using vdW-DF2, a nonlocal van der Waals functional, with spin. DFT starts from a learned potential's guess (PET-MAD or PET-OMat) where that lies near the starting structure, and from the starting structure too where the guess goes far. A few collinear magnetic orders are tried wherever a moment survives, and the relaxation keeps the starting symmetry unless such an order lowers it. All this is at 0 K, for perfectly ordered crystals, without zero-point energy, spin–orbit coupling or a Hubbard U. VASP gives the energies, forces and stresses, and our own optimiser moves the atoms and the cell, with the stress corrected for the finite cutoff."}, "notes": ["Its times may leave out other runs that it had begun."], "structure": {"relaxed_in": null, "starting_structure": "a measured one from the Crystallography Open Database", "before_relaxation": {"space_group": "Pnma", "cell": {"a": 16.921, "b": 10.644, "c": 9.059}, "sites": [["Sr", "4c", 0.191, 0.25, 0.1143], ["Sr", "4c", 0.2824, 0.25, 0.6449], ["V", "4c", 0.4794, 0.25, 0.5207], ["V", "8d", 0.1593, 0.5076, 0.4694], ["Se", "4c", 0.0628, 0.25, 0.6036], ["Se", "8d", 0.0471, 0.0187, 0.1825], ["Se", "8d", 0.1854, 0.5195, 0.8214], ["O", "4c", 0.044, 0.25, 0.7813], ["O", "4c", 0.4323, 0.25, 0.368], ["O", "8d", 0.0604, 0.1154, 0.0331], ["O", "8d", 0.0889, 0.6065, 0.4646], ["O", "8d", 0.0898, 0.6157, 0.1191], ["O", "8d", 0.1215, 0.0827, 0.2831], ["O", "8d", 0.1302, 0.1305, 0.6005], ["O", "8d", 0.2172, 0.5653, 0.6505], ["O", "8d", 0.2394, 0.6199, 0.9219], ["O", "8d", 0.2482, 0.1059, 0.8604]]}}, "notes_on_the_results": {"notes": ["It was stopped before it finished."]}, "run_times": {"this_calculation": ["The learned potential PET-OMat, first guess at the structure, which DFT may not use (112 atoms): 34 s on 4 vCPUs (AMD EPYC).", "VASP, vdW-DF2 single point, 11 runs (112 atoms): from 21 min (4 k-points, light settings) to 5.0 h (18 k-points, spin-polarised) on 32 vCPUs, summing to 17 h.", "The learned potential PET-OMat, finite-difference Hessian to precondition DFT's relaxation (112 atoms): 51 s on 4 vCPUs (AMD EPYC).", "VASP, vdW-DF2 relaxation (112 atoms, 4 k-points, spin-polarised, 7 steps): 4.9 h on 32 vCPUs (AMD EPYC).", "VASP, vdW-DF2 single point with band energies, unfinished (112 atoms, 18 k-points, spin-polarised): 10 h on 32 vCPUs (AMD EPYC).", "Together these used 1007 vCPU-hours."]}}